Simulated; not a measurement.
{"series": "Loss of SiH3 from MMe2(SiH3) as a radical, in the gas", "what_changes": "the central atom, M", "about": "These values are gathered from the members' own records, and the series may have further members that aren't given here. A pair of members is compared in the methods that have both. The methods disagree on it if two put it in opposite orders, each by more than any stated margin, and it's otherwise too close to tell if one is within that margin. Signs are counted likewise. A percentage is null where the mean size is within the margin. Agreement between methods doesn't show that they're right.", "quantities": [{"quantity": "the reaction's enthalpy at 298 K, in kJ/mol", "methods_and_checks": ["Single points, in Gaussian bases, on PBE0-D3(BJ) structures, with shared vibrational and spin–orbit terms. CCSD(T) is in a triple-zeta basis, with MP2's correction to quadruple zeta. A member may never have been made. The check that follows covers only the members that are marked as within it. On 36 measured main-group bond enthalpies (nearly all to H, halogens or alkyls, and none of them to Ga or In), ωB97M-V is off by a mean of 10 kJ/mol (3.1%), and passes the marks that were set beforehand."], "members": [{"member": "BMe2(SiH3)", "ωB97M-V": 357.6, "PBE0-D3(BJ)": 339.4, "r²SCAN-D4": 323.1, "ωB97M(2)": 353.6, "CCSD(T)": 349.8}, {"member": "AlMe2(SiH3)", "ωB97M-V": 300.8, "PBE0-D3(BJ)": 284.2, "r²SCAN-D4": 273.0, "ωB97M(2)": 295.3, "CCSD(T)": 294.6}, {"member": "GaMe2(SiH3)", "ωB97M-V": 288.9, "PBE0-D3(BJ)": 280.7, "r²SCAN-D4": 270.5, "ωB97M(2)": 290.4, "CCSD(T)": 290.4}, {"member": "InMe2(SiH3)", "ωB97M-V": 264.9, "PBE0-D3(BJ)": 253.5, "r²SCAN-D4": 240.2, "ωB97M(2)": 262.9, "CCSD(T)": 259.4}, {"member": "PMe2(SiH3)", "note": "It's within the check.", "ωB97M-V": 290.0, "PBE0-D3(BJ)": 277.7, "r²SCAN-D4": 264.3, "ωB97M(2)": 289.1, "CCSD(T)": 282.6}, {"member": "AsMe2(SiH3)", "note": "It's within the check.", "ωB97M-V": 263.4, "PBE0-D3(BJ)": 259.1, "r²SCAN-D4": 247.4, "ωB97M(2)": 269.0, "CCSD(T)": 263.3}, {"member": "SbMe2(SiH3)", "note": "It's within the check.", "ωB97M-V": 242.7, "PBE0-D3(BJ)": 240.1, "r²SCAN-D4": 227.1, "ωB97M(2)": 246.9, "CCSD(T)": 241.3}, {"member": "BiMe2(SiH3)", "ωB97M-V": 219.5, "PBE0-D3(BJ)": 218.0, "r²SCAN-D4": 204.8, "ωB97M(2)": 222.5, "CCSD(T)": 218.1}], "agreement": {"margin": 4.0, "all methods": {"on_each_member's_sign": {"agree": 8, "disagree": 0}, "on_each_pair's_order": {"agree": 25, "disagree": 0, "too_close_to_tell": 3}}, "PBE0-D3(BJ) against ωB97M-V": {"on_each_member's_sign": {"agree": 8, "disagree": 0}, "on_each_pair's_order": {"agree": 25, "disagree": 0, "too_close_to_tell": 3}, "mean_difference": -9.39, "mean_absolute_difference_as_percent_of_the_mean_size": 3.4, "mean_absolute_difference_in_changes_between_members_as_percent_of_their_mean_size": 15.7}, "r²SCAN-D4 against ωB97M-V": {"on_each_member's_sign": {"agree": 8, "disagree": 0}, "on_each_pair's_order": {"agree": 25, "disagree": 0, "too_close_to_tell": 3}, "mean_difference": -22.2, "mean_absolute_difference_as_percent_of_the_mean_size": 8.0, "mean_absolute_difference_in_changes_between_members_as_percent_of_their_mean_size": 17.3}, "ωB97M(2) against ωB97M-V": {"on_each_member's_sign": {"agree": 8, "disagree": 0}, "on_each_pair's_order": {"agree": 26, "disagree": 0, "too_close_to_tell": 2}, "mean_difference": 0.238, "mean_absolute_difference_as_percent_of_the_mean_size": 1.2, "mean_absolute_difference_in_changes_between_members_as_percent_of_their_mean_size": 10.0}, "CCSD(T) against ωB97M-V": {"on_each_member's_sign": {"agree": 8, "disagree": 0}, "on_each_pair's_order": {"agree": 26, "disagree": 0, "too_close_to_tell": 2}, "mean_difference": -3.54, "mean_absolute_difference_as_percent_of_the_mean_size": 1.4, "mean_absolute_difference_in_changes_between_members_as_percent_of_their_mean_size": 8.8}}}, {"quantity": "the length of the bond that breaks, in Å", "methods_and_checks": ["Relaxed in PBE0-D3(BJ), in the DFT code. On 33 measured gas-phase bond lengths, PBE0-D3(BJ) is off by a mean of 0.009 Å (0.5%), and passes the marks that were set beforehand."], "members": [{"member": "BMe2(SiH3)", "PBE0-D3(BJ)": 2.031}, {"member": "AlMe2(SiH3)", "PBE0-D3(BJ)": 2.464}, {"member": "GaMe2(SiH3)", "PBE0-D3(BJ)": 2.411}, {"member": "InMe2(SiH3)", "PBE0-D3(BJ)": 2.586}, {"member": "PMe2(SiH3)", "PBE0-D3(BJ)": 2.246}, {"member": "AsMe2(SiH3)", "PBE0-D3(BJ)": 2.357}, {"member": "SbMe2(SiH3)", "PBE0-D3(BJ)": 2.57}, {"member": "BiMe2(SiH3)", "PBE0-D3(BJ)": 2.654}]}]}